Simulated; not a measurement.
{"molecule": "Ru(Me-amd)(CO)", "what": "The cross section and rate for the ionisation of carbonyl(N,N'-dimethylacetamidinato)ruthenium by electrons, with its polarisability, in the gas", "formula": "C5H9N2ORu", "ligands": {"Me-amd": "N,N'-dimethylacetamidinato", "CO": "carbonyl"}, "about": "Each species is calculated as one molecule in vacuum, in its lowest form found. Molecules are chosen to fill series, and some have never been made.", "series": ["The ions of M(Me-amd)(CO), in the gas", "The ions of Ru(CO)X, in the gas", "The ions of Ru(Me-amd)ₙ(CO), in the gas", "The ions of Ru(Me-amd)(CO)ₙ, in the gas"], "method": {"structure": "The lowest form found of the neutral, a doublet, from starts that the learned potential OrbMol-v2 proposed. It was relaxed in ωB97X-D3(BJ), in PySCF.", "cross_section": "The binary-encounter-Bethe (BEB) model of Kim and Rudd (Phys. Rev. A 50, 3954), a formula with no fitted constant, on the binding and kinetic energies of Hartree–Fock orbitals from PySCF 2.15.1. Those are in def2-TZVP. The level with the largest share (75%) of the orbital that ωB97X-D3(BJ)'s ion lacks is moved to ωB97M-V's vertical ionisation energy, as is any that lies above that, and the others keep Hartree–Fock's energies, which are often too deep. The rates depend strongly on those levels, so they're rougher than the peak. It's the total over all the ions that a collision gives, but leaves out excitation followed by autoionisation. Orbitals of like energies are listed together. Atoms beyond Ne have that basis uncontracted, and SBKJC core potentials, after Huo and Kim (Chem. Phys. Lett. 319, 576). Ionisation from those cores is left out.", "on_G₀W₀'s_levels": "The same sum, on ωB97X-D3(BJ)'s orbitals in that basis, with their binding energies from PySCF's G₀W₀ (density-fitted, by analytic continuation), and with no level moved. Each estimates a band of the photoelectron spectrum, without spin–orbit coupling, though beyond about 20 eV a real band often breaks up into satellites. Levels that DFT puts deeper than 40 eV only keep DFT's energies, and are marked so. A level's make-up is Löwdin's, in the free atoms' orbitals. Each spin has levels of its own, which only roughly stand for the ion's multiplets.", "dipole_and_polarisability": "ωB97M-V without its VV10 term, in PySCF, with all electrons in x2c-TZVPPall and diffuse functions. The polarisability is the electronic part alone, from the dipole in small static fields."}, "checks_against_measurements": ["On 1 measured peak cross section of a transition metal's compound, BEB on Hartree–Fock's levels is off by 0.30 Å² (2.0%), but that is too few to judge. BEB on G₀W₀'s levels is off by 9.7%.", "The rates, and the cross sections away from the peak, aren't checked.", "On 23 measured first photoelectron bands of transition metals' compounds (mostly closed shells), G₀W₀ is off by a mean of 0.25 eV (2.6%) and at most 0.7 eV, which passes the limit of 5% that was set beforehand. Their deeper levels aren't checked.", "On 16 measured polarisabilities (of hydrides, halides, three metallocenes and OsO4), ωB97M-V is off by a mean of 0.31 Å³ (3.6%), which passes the limit of 6% that was set beforehand, as do its trends. It had no case like this one, so this counts as unchecked."], "vertical_ionisation_energy_eV": {"ωB97M-V": 6.79, "PBE0-D3(BJ)": 6.69, "r²SCAN-D4": 6.61, "B2GP-PLYP-D3(BJ)": 6.89}, "Hartree–Fock_orbitals_[binding_eV,kinetic_eV,electrons]": [[7.9, 52.3, 2, "moved to the ionisation energy"], [8.9, 62.0, 1], [9.4, 57.7, 2], [9.5, 62.0, 1], [10.0, 57.2, 1], [10.5, 66.0, 1], [10.6, 59.3, 1], [11.2, 47.1, 1], [11.4, 50.0, 1], [12.2, 44.8, 2], [12.8, 36.5, 2], [14.5, 37.9, 2], [14.9, 32.4, 2], [15.2, 28.2, 3], [15.4, 30.2, 1], [15.7, 27.2, 2], [16.4, 51.3, 4], [16.7, 51.1, 2], [16.9, 26.6, 2], [17.7, 35.0, 4], [19.2, 42.3, 2], [20.9, 67.3, 2], [23.7, 41.8, 2], [25.9, 37.8, 2], [27.1, 38.5, 2], [31.0, 50.0, 2], [34.1, 49.4, 2], [39.6, 76.7, 2], [57.4, 60.1, 2], [58.2, 59.1, 1], [59.8, 59.6, 3], [85.2, 37.1, 1], [86.9, 37.0, 1], [306.8, 436.0, 10], [422.3, 601.8, 4], [560.8, 794.4, 2]], "BEB_cross_section_Å²": {"8 eV": 0.282, "10 eV": 0.885, "12 eV": 1.95, "15 eV": 3.94, "20 eV": 8.35, "30 eV": 15.2, "50 eV": 21.2, "70 eV": 22.7, "100 eV": 22.5, "200 eV": 18.3, "500 eV": 11.0, "1000 eV": 6.72}, "its_peak": {"eV": 79, "Å²": 22.8}, "BEB_rate_coefficient_for_Maxwellian_electrons_m³_per_s": {"kT = 2 eV": {"value": 1.2e-15, "with_the_methods'_highest_and_lowest_ionisation_energies": [1.1e-15, 1.3e-15]}, "kT = 3 eV": {"value": 6.6e-15, "with_the_methods'_highest_and_lowest_ionisation_energies": [6.4e-15, 6.9e-15]}, "kT = 5 eV": {"value": 3.4e-14, "with_the_methods'_highest_and_lowest_ionisation_energies": [3.4e-14, 3.5e-14]}, "kT = 10 eV": {"value": 1.6e-13, "with_the_methods'_highest_and_lowest_ionisation_energies": [1.6e-13, 1.6e-13]}}, "on_G₀W₀'s_levels": {"G₀W₀_levels_[binding_eV,kinetic_eV,electrons,make-up]": [[6.8, 59.2, 1, "46% N 2p, 44% Ru 4d"], [7.0, 57.5, 1, "56% N 2p, 34% Ru 4d"], [7.6, 62.0, 1, "75% Ru 4d"], [7.8, 56.6, 1, "71% Ru 4d"], [8.0, 61.6, 2, "76% Ru 4d"], [8.5, 64.4, 1, "82% Ru 4d"], [8.6, 53.6, 1, "52% Ru 4d, 34% N 2p"], [8.9, 55.6, 1, "62% Ru 4d, 26% N 2p"], [10.2, 48.9, 2, "53% N 2p, 20% C 2p"], [11.2, 46.1, 2, "43% N 2p"], [11.8, 35.9, 2, "38% C 2p, 30% N 2p"], [13.6, 38.0, 2, "52% C 2p, 24% H 1s"], [14.0, 34.5, 2, "53% C 2p, 30% H 1s"], [14.4, 28.0, 2, "58% C 2p, 34% H 1s"], [14.5, 35.1, 3, "50% C 2p, 24% H 1s"], [14.5, 50.6, 3, "45% O 2p, 32% C 2p"], [14.6, 39.8, 2, "42% C 2p, 32% O 2p"], [14.6, 43.3, 1, "41% O 2p, 39% C 2p"], [14.6, 52.0, 1, "29% C 2p, 26% O 2p"], [15.6, 27.0, 2, "55% C 2p, 21% N 2p"], [16.2, 35.2, 4, "48% C 2p, 24% N 2p"], [17.3, 45.0, 2, "34% C 2p"], [17.8, 64.1, 2, "40% O 2p, 25% C 2s"], [21.1, 43.4, 2, "31% C 2s, 29% H 1s"], [22.9, 38.7, 2, "39% C 2s, 25% H 1s"], [23.8, 39.9, 2, "50% C 2s, 26% H 1s"], [26.4, 50.8, 2, "43% N 2s, 24% C 2p"], [29.0, 50.3, 2, "41% N 2s, 33% C 2s"], [33.1, 77.8, 2, "58% O 2s"], [51.3, 60.4, 2, "100% Ru 4p", "DFT's"], [52.3, 59.9, 4, "98% Ru 4p", "DFT's"], [75.4, 37.4, 2, "96% Ru 4s", "DFT's"], [280.7, 435.5, 10, "99% C 1s", "DFT's"], [391.6, 601.3, 4, "100% N 1s", "DFT's"], [523.8, 793.7, 2, "100% O 1s", "DFT's"]], "BEB_cross_section_Å²": {"8 eV": 0.273, "10 eV": 1.55, "12 eV": 3.12, "15 eV": 5.81, "20 eV": 11.4, "30 eV": 19.2, "50 eV": 25.5, "70 eV": 26.9, "100 eV": 26.3, "200 eV": 21.1, "500 eV": 12.5, "1000 eV": 7.63}, "its_peak": {"eV": 74, "Å²": 26.9}, "BEB_rate_coefficient_for_Maxwellian_electrons_m³_per_s": {"kT = 2 eV": 1.8e-15, "kT = 3 eV": 9.7e-15, "kT = 5 eV": 4.7e-14, "kT = 10 eV": 2.1e-13}, "agreement": "Its first level, at 6.80 eV, is within 1% of ωB97M-V's vertical ionisation energy without its spin–orbit shift. Its peak is 18% above that on Hartree–Fock's levels, and its rate at kT = 3 eV is 47% above theirs."}, "in_ωB97M-V": {"dipole_moment_D": 3.67, "mean_polarisability_Å³": 18.1}, "atoms_in_ωB97X-D3(BJ)_Å": "Ru 0.000 0.000 0.000; C -0.073 -1.879 -2.556; N 0.456 -0.780 -1.795; C 1.669 -0.242 -1.879; C 2.659 -0.482 -2.985; N 1.897 0.550 -0.841; C 3.114 1.314 -0.707; H 0.118 -2.851 -2.064; H -1.164 -1.765 -2.651; H 0.347 -1.919 -3.574; H 2.993 0.479 -3.404; H 2.239 -1.092 -3.793; H 3.548 -0.994 -2.585; H 3.225 2.079 -1.500; H 3.107 1.845 0.255; H 4.021 0.681 -0.726; C -1.607 -0.845 0.319; O -2.598 -1.424 0.466", "run_times": ["ωB97X-D3(BJ) relaxations of a neutral species, with its vibrations, and its single points in four functionals and with spin–orbit coupling, and its ions at that structure, its Hartree–Fock orbitals and its dipole in small fields, in PySCF (18 atoms): 2,866 s on 8 vCPUs (AMD EPYC).", "ωB97X-D3(BJ) single points of a neutral and its cation, with the neutral's Hartree–Fock orbitals and G0W0 levels, in PySCF (18 atoms): 187 s on 8 vCPUs (AMD EPYC)."]}